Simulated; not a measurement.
{"fragment": "TaI5", "formula": "TaI5", "covered_by": "N(CH3)2*, 6 in the cell, or 3.9 a nm²", "face": "TaSi₂(10-12)", "about": "Part of a network of reactions for the thermal atomic layer deposition of TaSi2 on itself. The slab was cut from the crystal at rev-vdW-DF2's lattice (a = 4.800, c = 6.586 Å), and is 7.6 Å thick, with its lowest 52% of atoms held and Si outermost. In rev-vdW-DF2 it had the lowest surface energy of 24 endings of 6 low-index faces that aren't polar, each in its smallest cell, at chemical potentials midway between those of the film's equilibria with its two neighbouring solids. In rev-vdW-DF2's tests of this slab with Cl, CO and an adatom, a finer k-mesh than the energies' moved an energy of adsorption by up to 0.009 eV (0.6%), a wider cell (where the site was the same) by 0.01 eV (0.7%), and more held layers by 0.06 eV (3.8%), where the percentages are of those energies' mean size.", "method": "Plane-wave PAW DFT in our DFT code. rev-vdW-DF2 made the structures and vibrations, from starts that learned potentials proposed, and r²SCAN+rVV10, optB88-vdW and RPBE are single points on those structures. optB88-vdW is close kin to rev-vdW-DF2, so their agreement shows little. RPBE has no dispersion, so it binds large fragments too weakly, to the slab and to each other. A star marks what is adsorbed. Energies are electronic, with no zero-point energy unless they say so. PET-MAD ran with D3 dispersion. The slab is Ta27Si60, with its lowest 45 atoms held, in a cell of 1.53 nm² by 30 Å, with a dipole correction. Its k-mesh is 2×2 shifted for structures and 3×3 shifted for energies, which are extrapolated from a Gaussian smearing of 0.2 eV. Each energy had a search for lower electronic states. rev-vdW-DF2's also tested for a magnet, and the other methods have spin only where it found one. In a bond or a structure the slab's atoms are marked (s) and the layer's (l), and z is from the slab's highest atom under the layer alone. Atoms count as bonded within 1.22 times the sum of their covalent radii plus 0.1 Å, and hollows of different stacking aren't told apart. Wavenumbers are with the slab held still, so by the reduced mass the stretch of a bond to one of its atoms is too low, by up to about half where that atom is much the lighter. The layer is held still too, so the stretch of a heavy atom's bond to one of its light atoms can be several times too low. The layer's copies are spectators, and whatever the equation names is added to them. Every structure has that same count, which stay whole on the slab but are arranged anew, and its energy is taken against the layer alone, as its own search arranged it, which needn't be the lowest way. What is added can squeeze the spectators into the rest of a small cell, which can cost more than on a wide face at this coverage. Only a metal atom that is added, bare or in a complex, may bond to spectators, and not if one of its ligands is their like. Any other bond to one counts as another species, and so as another step. Whether such a layer would form, or last at a process's temperature, isn't tested here.", "the_layer_alone_in_rev-vdW-DF2": {"copies_by_their_bonds": {"N to 1 Si and 1 Ta": 3, "N to 1 Si": 3}}, "known_errors": ["Against 9 binding energies of H, O and small molecules on Ru, Rh and Ir, derived from measurements, the mean absolute error was 0.33 eV (29% of the mean size) in rev-vdW-DF2, 0.49 (43%) in r²SCAN+rVV10, 0.33 (29%) in optB88-vdW and 0.29 (25%) in RPBE. In rev-vdW-DF2, all of them were too strong. RPBE's error is mostly that of NH₃ and two alkanes, which it binds too weakly or not at all. In rev-vdW-DF2, 7 differences between them of over 0.2 eV (0.61 on average) were 25% off, and 100% had the right sign. So rev-vdW-DF2 missed our pass mark (0.2 eV and 25%, with differences under 50% off and 85% right in sign). Trends between faces are barely tested. No measured case had a halogen, a precursor or a large ligand, or was on Mo or a compound.", "In all 26 whole reactions that were checked against tabulated enthalpies (of metal halides, carbonyls and RuO₄), all four methods put the way from the gaseous precursor to the film too far uphill, by a mean 1.6 to 1.9 eV a molecule (47% to 57% of the mean size). Their spread doesn't show this error, and how it's shared among the steps is unknown.", "That check is of clean faces. Among spectators only two values were checked, water's binding among O on Ru and CO's barrier to burning among O on Rh (with 0.44 of a layer, against the measured 0.5), and the mean absolute error was 0.18 eV (20% of the mean size) in rev-vdW-DF2, 0.33 (37%) in r²SCAN+rVV10, 0.18 (21%) in optB88-vdW and 0.27 (30%) in RPBE. These are too few for a pass.", "A lower arrangement may exist. A fragment that is no step's reactant has seldom had such a start.", "Of 161 random states and tops on covered faces, a search twice as long from another seed found one lower by over 0.1 eV for 29 (18%), by 1.12 eV at most, and only a higher one for 25. It found one for 1 of the 2 that had none.", "In 14 random cases with no spin in the narrower cells, VASP's r²SCAN+rVV10 gave the saddles' heights over their two ends within 0.008 eV of this program's on average (1.0% of their mean size), and 0.04 eV at worst."], "search": "The learned potential PET-MAD relaxed 56 starts, and then 96 changes to the lowest. The starts brought the free molecule down onto the layer or into a hole in it, or took its poses from the clean face, so a lower form may lie behind a barrier. One more had DFT's state on the clean face, held while the spectators settled. Some were set aside, as it broke up (7 starts); one of the slab's atoms left its site (4 starts); two spectators came within bonding distance (2 starts). Another learned potential relaxed the lowest again. DFT relaxed 6 of the proposed structures.", "reaction": "TaI5(g) → TaI5*", "its_energy_eV": {"covered": {"rev-vdW-DF2": -0.86, "r²SCAN+rVV10": -0.96, "optB88-vdW": -1.11, "RPBE": 0.06, "range": "1.17 eV, 157% of their mean size (0.25 eV without RPBE)", "signs": "differ, but only by RPBE's"}, "clean": {"rev-vdW-DF2": -2.84, "r²SCAN+rVV10": -2.9, "optB88-vdW": -2.61, "RPBE": -0.81}}, "rise_from_the_clean_face_eV": {"rev-vdW-DF2": 1.98, "r²SCAN+rVV10": 1.94, "optB88-vdW": 1.5, "RPBE": 0.86, "range": "1.12 eV, 71% of their mean size (0.48 eV without RPBE)", "signs": "agree"}, "entrance": {"about": "A rough estimate of what it costs to get through the layer. PET-MAD pressed the molecule through the layer onto the slab and lifted it off in several ways, and DFT relaxed only the highest point of the lowest one or two, with the height of its centre held and springs that keep its bonds from stretching far, which can raise it. A point whose layer then moved by over 0.8 Å is passed over, so the easiest way in may be lower. It lay 2.9 Å from the slab. That is no saddle, it includes any rearranging of the layer, and the factor has no entropy. The layer moved by up to 0.6 Å in that relaxation, so a point further in may lie higher.", "above_the_free_molecule_eV": {"rev-vdW-DF2": 1.43, "r²SCAN+rVV10": 1.39, "optB88-vdW": 1.3, "RPBE": 4.42, "range": "3.12 eV, 146% of their mean size (0.13 eV without RPBE)", "signs": "agree"}, "°C": [200, 300, 400], "log10_Boltzmann_factor": {"rev-vdW-DF2": [-15.2, -12.6, -10.7], "r²SCAN+rVV10": [-14.8, -12.2, -10.4], "optB88-vdW": [-13.9, -11.4, -9.7], "RPBE": [-47.1, -38.9, -33.1], "range": [33.2, 27.5, 23.4], "range_without_RPBE": [1.3, 1.2, 1.0]}}, "in_rev-vdW-DF2": {"bonded": "it lies clear of the slab", "bonded_on_the_clean_face": "Ta to 5 Si and 2 Ta; I to 1 Si (×2); I to 1 Ta (×2)", "bonds_to_the_slab_Å": "none, and the nearest contact is 4.82 Å", "own_bonds_Å": {"Ta1–I2": 2.69, "Ta1–I3": 2.69, "Ta1–I4": 2.74, "Ta1–I5": 2.63, "Ta1–I6": 2.74}, "bader_charge_e": -0.34, "bader_charges_e": {"Ta1": 1.66, "I2": -0.4, "I3": -0.41, "I4": -0.43, "I5": -0.34, "I6": -0.43}, "work_function_eV": {"the_layer_alone": 3.4, "with_it": 4.55}, "moment_of_the_cell_μB": 0.41, "wavenumbers_cm-1": "7 10 11 19 21 25 34 36 68 72 75 83 84 122 155 174 192 207", "to_the_nearest_spectators_Å": ["I4–H(l) 3.16", "I3–H(l) 3.19", "I2–H(l) 3.32"], "structure_Å": "Ta1 0.00 0.00 6.05; I2 1.61 -1.32 4.34; I3 -1.98 1.69 5.37; I4 1.73 2.12 5.98; I5 0.40 -0.41 8.62; I6 -1.78 -2.07 5.87; H(l) 3.77 1.55 3.64; H(l) -2.08 0.75 2.33; H(l) 1.70 -3.77 2.11"}, "notes": ["TaI5* is bound differently on the clean face (Ta to 5 Si and 2 Ta; I to 1 Si (×2); I to 1 Ta (×2)), so the two faces' values are of unlike states."], "doubts": ["Some of these results are doubtful; see the notes after them."], "notes_on_the_results": {"doubts": ["In rev-vdW-DF2 1 of 6 starts of TaI5* didn't stay as they were. The lowest of those became TaI3* + 2 I*, 1.98 eV above the given state, which may be short-lived.", "On PET-MAD 7 of 56 starts of TaI5* broke up, so it may split where it reaches the slab, as most of those starts put it in a ready hole in the layer. Its state is only the lowest that stayed whole.", "In rev-vdW-DF2 1 of 5 starts of TaI5* on the clean face didn't stay as they were. The lowest of those became TaI4* + I*, 0.22 eV above the given state, which may be short-lived."]}, "run_times": ["a search for a fragment's layers with the learned potential PET-MAD (195 atoms): 5,855 s on 16 vCPUs (Intel Xeon).", "anneals by molecular dynamics, and relaxations with a learned potential, and not DFT (141 atoms): 106 s on one shared H100.", "relaxations with a learned potential, and not DFT, 2 runs (141 to 147 atoms): 1 to 2 s each on one shared H100.", "rev-vdW-DF2 relaxation of a slab in our DFT code, 10 runs (141 to 147 atoms): 194 to 1,284 s each on 16 vCPUs (AMD EPYC, Intel Xeon).", "rev-vdW-DF2 single point on a slab in our DFT code, with a search for lower electronic states, 5 runs (141 to 147 atoms): 39 to 1,121 s each on 16 vCPUs (AMD EPYC, Intel Xeon).", "a search for a fragment's poses with the learned potential PET-MAD (93 atoms): 1,154 s on 16 vCPUs (AMD EPYC).", "a search for a fragment's poses among spectators with the learned potential PET-MAD (147 atoms): 2,545 s on 16 vCPUs (Intel Xeon).", "a search for spectators' places around a held fragment with the learned potential PET-MAD (147 atoms): 294 s on 16 vCPUs (AMD EPYC).", "r²SCAN+rVV10 single point on a slab in our DFT code, with a search for lower electronic states, 3 runs (141 to 147 atoms): 300 to 452 s each on 16 vCPUs (AMD EPYC).", "optB88-vdW single point on a slab in our DFT code, with a search for lower electronic states, 3 runs (141 to 147 atoms): 93 to 240 s each on 16 vCPUs (AMD EPYC, Intel Xeon).", "RPBE single point on a slab in our DFT code, with a search for lower electronic states, 3 runs (141 to 147 atoms): 92 to 116 s each on 16 vCPUs (AMD EPYC, Intel Xeon).", "rev-vdW-DF2 single point on a slab in our DFT code, with a search for lower electronic states (147 atoms): 371 s on 32 vCPUs (AMD EPYC).", "rev-vdW-DF2 force constants of an adsorbate by finite differences in our DFT code (147 atoms): 3,396 s on 16 vCPUs (Intel Xeon).", "r²SCAN+rVV10 single point on a slab in our DFT code, with a search for lower electronic states (147 atoms): 774 s on 32 vCPUs (AMD EPYC).", "optB88-vdW single point on a slab in our DFT code, with a search for lower electronic states (147 atoms): 323 s on 32 vCPUs (AMD EPYC).", "RPBE single point on a slab in our DFT code, with a search for lower electronic states (147 atoms): 159 s on 32 vCPUs (AMD EPYC).", "rev-vdW-DF2 relaxation with a molecule's height held in our DFT code, with the learned potential PET-MAD choosing the steps (147 atoms): 208 s on 16 vCPUs (AMD EPYC)."]}